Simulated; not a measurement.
{"series": "Ions by the loss of X from Ti(NMe2)3X, in the gas", "what_changes": "the ligand X", "about": "These values are gathered from the members' own records, and the series may have further members that aren't given here. A pair of members is compared in the methods that have both. The methods disagree on it if two put it in opposite orders, each by more than any stated margin, and it's otherwise too close to tell if one is within that margin. Signs are counted likewise. A percentage is null where the mean size is within the margin. Agreement between methods doesn't show that they're right.", "quantities": [{"quantity": "the threshold at 0 K of dissociative attachment, with the electron on what is lost, in eV", "methods_and_checks": ["A threshold is the least energy that an electron has to bring for the parts at rest, with no barrier or resonance calculated, and a negative one means that the step gives out energy. Single points in PySCF, in a triple-zeta basis with diffuse functions (quadruple zeta for CCSD(T)), on ωB97X-D3(BJ) structures, with a shared spin–orbit shift and, unless the value is vertical, zero-point energy. A member may never have been made. Each ion has the lowest form that any start reached. Other isomers weren't searched for, and may lie lower. Thresholds of attachment aren't checked against measurements."], "members": [{"member": "e⁻ + TiCp(NMe2)3 → Ti(NMe2)3 + Cp⁻ (X = Cp)", "ωB97M-V": 1.49, "PBE0-D3(BJ)": 1.53, "r²SCAN-D4": 1.67, "B2GP-PLYP-D3(BJ)": 1.92}, {"member": "e⁻ + Ti(vinyl)(NMe2)3 → Ti(NMe2)3 + C2H3⁻ (X = vinyl, vinyl)", "ωB97M-V": 2.38, "PBE0-D3(BJ)": 2.54, "r²SCAN-D4": 2.64, "B2GP-PLYP-D3(BJ)": 2.79}, {"member": "e⁻ + Ti(SiH3)(NMe2)3 → Ti(NMe2)3 + SiH3⁻ (X = SiH3, silyl)", "ωB97M-V": 0.95, "PBE0-D3(BJ)": 1.1, "r²SCAN-D4": 1.19, "B2GP-PLYP-D3(BJ)": 1.47}, {"member": "e⁻ + Ti(GeH3)(NMe2)3 → Ti(NMe2)3 + GeH3⁻ (X = GeH3, germyl)", "ωB97M-V": 0.73, "PBE0-D3(BJ)": 0.89, "r²SCAN-D4": 0.97, "B2GP-PLYP-D3(BJ)": 1.31}, {"member": "e⁻ + Ti(NCO)(NMe2)3 → Ti(NMe2)3 + NCO⁻ (X = NCO, isocyanato)", "ωB97M-V": 1.32, "PBE0-D3(BJ)": 1.49, "r²SCAN-D4": 1.67, "B2GP-PLYP-D3(BJ)": 1.74}, {"member": "e⁻ + Ti(NHMe)(NMe2)3 → Ti(NMe2)3 + NHMe⁻ (X = NHMe, methylamido)", "ωB97M-V": 3.07, "PBE0-D3(BJ)": 3.18, "r²SCAN-D4": 3.28, "B2GP-PLYP-D3(BJ)": 3.43}, {"member": "e⁻ + Ti(NMe2)4 → Ti(NMe2)3 + NMe2⁻ (X = NMe2, dimethylamido)", "ωB97M-V": 2.79, "PBE0-D3(BJ)": 2.86, "r²SCAN-D4": 2.93, "B2GP-PLYP-D3(BJ)": 3.17}, {"member": "e⁻ + Ti(NMe2)3(OSiH3) → Ti(NMe2)3 + SiH3O⁻ (X = OSiH3, siloxo)", "ωB97M-V": 2.07, "PBE0-D3(BJ)": 2.16, "r²SCAN-D4": 2.29, "B2GP-PLYP-D3(BJ)": 2.47}, {"member": "e⁻ + Ti(NMe2)3(SMe) → Ti(NMe2)3 + SMe⁻ (X = SMe, methanethiolato)", "ωB97M-V": 1.44, "PBE0-D3(BJ)": 1.62, "r²SCAN-D4": 1.77, "B2GP-PLYP-D3(BJ)": 1.94}, {"member": "e⁻ + Ti(NMe2)3(O2CH) → Ti(NMe2)3 + O2CH⁻ (X = O2CH, formato)", "ωB97M-V": 1.44, "PBE0-D3(BJ)": 1.45, "r²SCAN-D4": 1.7, "B2GP-PLYP-D3(BJ)": 1.82}], "agreement": {"margin": 0.05, "all methods": {"on_each_member's_sign": {"agree": 10, "disagree": 0}, "on_each_pair's_order": {"agree": 40, "disagree": 0, "too_close_to_tell": 5}}, "PBE0-D3(BJ) against ωB97M-V": {"on_each_member's_sign": {"agree": 10, "disagree": 0}, "on_each_pair's_order": {"agree": 40, "disagree": 0, "too_close_to_tell": 5}, "mean_difference": 0.114, "mean_absolute_difference_as_percent_of_the_mean_size": 6.4, "mean_absolute_difference_in_changes_between_members_as_percent_of_their_mean_size": 7.6}, "r²SCAN-D4 against ωB97M-V": {"on_each_member's_sign": {"agree": 10, "disagree": 0}, "on_each_pair's_order": {"agree": 40, "disagree": 0, "too_close_to_tell": 5}, "mean_difference": 0.243, "mean_absolute_difference_as_percent_of_the_mean_size": 13.7, "mean_absolute_difference_in_changes_between_members_as_percent_of_their_mean_size": 8.0}, "B2GP-PLYP-D3(BJ) against ωB97M-V": {"on_each_member's_sign": {"agree": 10, "disagree": 0}, "on_each_pair's_order": {"agree": 42, "disagree": 0, "too_close_to_tell": 3}, "mean_difference": 0.438, "mean_absolute_difference_as_percent_of_the_mean_size": 24.8, "mean_absolute_difference_in_changes_between_members_as_percent_of_their_mean_size": 8.9}}}, {"quantity": "the threshold at 0 K of dissociative ionisation, in eV", "methods_and_checks": ["A threshold is the least energy that an electron has to bring for the parts at rest, with no barrier or resonance calculated, and a negative one means that the step gives out energy. Single points in PySCF, in a triple-zeta basis with diffuse functions (quadruple zeta for CCSD(T)), on ωB97X-D3(BJ) structures, with a shared spin–orbit shift and, unless the value is vertical, zero-point energy. A member may never have been made. Each ion has the lowest form that any start reached. Other isomers weren't searched for, and may lie lower. The check that follows covers only the members that are marked as within it. On 16 measured thresholds of dissociative ionisation (of halomethanes, three hydrides and three carbonyls), ωB97M-V is off by a mean of 0.25 eV (2.1%), which passes the limit of 3% that was set beforehand, as do its trends."], "members": [{"member": "e⁻ + TiCp(NMe2)3 → Ti(NMe2)3⁺ + Cp + 2 e⁻ (X = Cp)", "ωB97M-V": 9.03, "PBE0-D3(BJ)": 8.87, "r²SCAN-D4": 8.76, "B2GP-PLYP-D3(BJ)": 9.05}, {"member": "e⁻ + Ti(vinyl)(NMe2)3 → Ti(NMe2)3⁺ + C2H3 + 2 e⁻ (X = vinyl, vinyl)", "ωB97M-V": 8.84, "PBE0-D3(BJ)": 8.67, "r²SCAN-D4": 8.5, "B2GP-PLYP-D3(BJ)": 8.69}, {"member": "e⁻ + Ti(SiH3)(NMe2)3 → Ti(NMe2)3⁺ + SiH3 + 2 e⁻ (X = SiH3, silyl)", "ωB97M-V": 8.15, "PBE0-D3(BJ)": 8.02, "r²SCAN-D4": 7.86, "B2GP-PLYP-D3(BJ)": 8.01}, {"member": "e⁻ + Ti(GeH3)(NMe2)3 → Ti(NMe2)3⁺ + GeH3 + 2 e⁻ (X = GeH3, germyl)", "ωB97M-V": 8.12, "PBE0-D3(BJ)": 8.07, "r²SCAN-D4": 7.95, "B2GP-PLYP-D3(BJ)": 8.14}, {"member": "e⁻ + Ti(NCO)(NMe2)3 → Ti(NMe2)3⁺ + NCO + 2 e⁻ (X = NCO, isocyanato)", "ωB97M-V": 10.56, "PBE0-D3(BJ)": 10.5, "r²SCAN-D4": 10.42, "B2GP-PLYP-D3(BJ)": 10.63}, {"member": "e⁻ + Ti(NHMe)(NMe2)3 → Ti(NMe2)3⁺ + NHMe + 2 e⁻ (X = NHMe, methylamido)", "ωB97M-V": 9.21, "PBE0-D3(BJ)": 9.05, "r²SCAN-D4": 8.94, "B2GP-PLYP-D3(BJ)": 9.09}, {"member": "e⁻ + Ti(NMe2)4 → Ti(NMe2)3⁺ + NMe2 + 2 e⁻ (X = NMe2, dimethylamido)", "ωB97M-V": 9.01, "PBE0-D3(BJ)": 8.86, "r²SCAN-D4": 8.73, "B2GP-PLYP-D3(BJ)": 8.93}, {"member": "e⁻ + Ti(NMe2)3(OSiH3) → Ti(NMe2)3⁺ + SiH3O + 2 e⁻ (X = OSiH3, siloxo)", "ωB97M-V": 10.99, "PBE0-D3(BJ)": 10.82, "r²SCAN-D4": 10.78, "B2GP-PLYP-D3(BJ)": 10.97}, {"member": "e⁻ + Ti(NMe2)3(SMe) → Ti(NMe2)3⁺ + SMe + 2 e⁻ (X = SMe, methanethiolato)", "ωB97M-V": 8.99, "PBE0-D3(BJ)": 8.92, "r²SCAN-D4": 8.86, "B2GP-PLYP-D3(BJ)": 8.96}, {"member": "e⁻ + Ti(NMe2)3(O2CH) → Ti(NMe2)3⁺ + O2CH + 2 e⁻ (X = O2CH, formato)", "ωB97M-V": 10.69, "PBE0-D3(BJ)": 10.39, "r²SCAN-D4": 10.3, "B2GP-PLYP-D3(BJ)": 10.72}], "agreement": {"margin": 0.05, "all methods": {"on_each_member's_sign": {"agree": 10, "disagree": 0}, "on_each_pair's_order": {"agree": 39, "disagree": 2, "too_close_to_tell": 4}}, "PBE0-D3(BJ) against ωB97M-V": {"on_each_member's_sign": {"agree": 10, "disagree": 0}, "on_each_pair's_order": {"agree": 40, "disagree": 1, "too_close_to_tell": 4}, "mean_difference": -0.142, "mean_absolute_difference_as_percent_of_the_mean_size": 1.5, "mean_absolute_difference_in_changes_between_members_as_percent_of_their_mean_size": 6.8}, "r²SCAN-D4 against ωB97M-V": {"on_each_member's_sign": {"agree": 10, "disagree": 0}, "on_each_pair's_order": {"agree": 40, "disagree": 1, "too_close_to_tell": 4}, "mean_difference": -0.249, "mean_absolute_difference_as_percent_of_the_mean_size": 2.7, "mean_absolute_difference_in_changes_between_members_as_percent_of_their_mean_size": 8.6}, "B2GP-PLYP-D3(BJ) against ωB97M-V": {"on_each_member's_sign": {"agree": 10, "disagree": 0}, "on_each_pair's_order": {"agree": 40, "disagree": 0, "too_close_to_tell": 5}, "mean_difference": -0.04, "mean_absolute_difference_as_percent_of_the_mean_size": 0.7, "mean_absolute_difference_in_changes_between_members_as_percent_of_their_mean_size": 7.9}}}, {"quantity": "the threshold at 0 K of dissociative attachment, with the electron on what remains, in eV", "methods_and_checks": ["A threshold is the least energy that an electron has to bring for the parts at rest, with no barrier or resonance calculated, and a negative one means that the step gives out energy. Single points in PySCF, in a triple-zeta basis with diffuse functions (quadruple zeta for CCSD(T)), on ωB97X-D3(BJ) structures, with a shared spin–orbit shift and, unless the value is vertical, zero-point energy. A member may never have been made. Each ion has the lowest form that any start reached. Other isomers weren't searched for, and may lie lower. Thresholds of attachment aren't checked against measurements."], "members": [{"member": "e⁻ + TiCp(NMe2)3 → Ti(NMe2)3⁻ + Cp (X = Cp)", "note": "The singlet of Ti(NMe2)3⁻ lies too close to its triplet to be sure of its spin.", "ωB97M-V": 3.23, "PBE0-D3(BJ)": 3.19, "r²SCAN-D4": 3.35, "B2GP-PLYP-D3(BJ)": 3.79}, {"member": "e⁻ + Ti(vinyl)(NMe2)3 → Ti(NMe2)3⁻ + C2H3 (X = vinyl, vinyl)", "note": "The singlet of Ti(NMe2)3⁻ lies too close to its triplet to be sure of its spin.", "ωB97M-V": 3.05, "PBE0-D3(BJ)": 2.99, "r²SCAN-D4": 3.09, "B2GP-PLYP-D3(BJ)": 3.43}, {"member": "e⁻ + Ti(SiH3)(NMe2)3 → Ti(NMe2)3⁻ + SiH3 (X = SiH3, silyl)", "note": "The singlet of Ti(NMe2)3⁻ lies too close to its triplet to be sure of its spin.", "ωB97M-V": 2.36, "PBE0-D3(BJ)": 2.34, "r²SCAN-D4": 2.45, "B2GP-PLYP-D3(BJ)": 2.75}, {"member": "e⁻ + Ti(GeH3)(NMe2)3 → Ti(NMe2)3⁻ + GeH3 (X = GeH3, germyl)", "note": "The singlet of Ti(NMe2)3⁻ lies too close to its triplet to be sure of its spin.", "ωB97M-V": 2.33, "PBE0-D3(BJ)": 2.38, "r²SCAN-D4": 2.54, "B2GP-PLYP-D3(BJ)": 2.88}, {"member": "e⁻ + Ti(NCO)(NMe2)3 → Ti(NMe2)3⁻ + NCO (X = NCO, isocyanato)", "note": "The singlet of Ti(NMe2)3⁻ lies too close to its triplet to be sure of its spin.", "ωB97M-V": 4.77, "PBE0-D3(BJ)": 4.82, "r²SCAN-D4": 5.01, "B2GP-PLYP-D3(BJ)": 5.37}, {"member": "e⁻ + Ti(NHMe)(NMe2)3 → Ti(NMe2)3⁻ + NHMe (X = NHMe, methylamido)", "note": "The singlet of Ti(NMe2)3⁻ lies too close to its triplet to be sure of its spin.", "ωB97M-V": 3.42, "PBE0-D3(BJ)": 3.37, "r²SCAN-D4": 3.53, "B2GP-PLYP-D3(BJ)": 3.83}, {"member": "e⁻ + Ti(NMe2)4 → Ti(NMe2)3⁻ + NMe2 (X = NMe2, dimethylamido)", "note": "The singlet of Ti(NMe2)3⁻ lies too close to its triplet to be sure of its spin.", "ωB97M-V": 3.22, "PBE0-D3(BJ)": 3.18, "r²SCAN-D4": 3.32, "B2GP-PLYP-D3(BJ)": 3.68}, {"member": "e⁻ + Ti(NMe2)3(OSiH3) → Ti(NMe2)3⁻ + SiH3O (X = OSiH3, siloxo)", "note": "The singlet of Ti(NMe2)3⁻ lies too close to its triplet to be sure of its spin.", "ωB97M-V": 5.2, "PBE0-D3(BJ)": 5.14, "r²SCAN-D4": 5.37, "B2GP-PLYP-D3(BJ)": 5.72}, {"member": "e⁻ + Ti(NMe2)3(SMe) → Ti(NMe2)3⁻ + SMe (X = SMe, methanethiolato)", "note": "The singlet of Ti(NMe2)3⁻ lies too close to its triplet to be sure of its spin.", "ωB97M-V": 3.2, "PBE0-D3(BJ)": 3.24, "r²SCAN-D4": 3.45, "B2GP-PLYP-D3(BJ)": 3.7}, {"member": "e⁻ + Ti(NMe2)3(O2CH) → Ti(NMe2)3⁻ + O2CH (X = O2CH, formato)", "note": "The singlet of Ti(NMe2)3⁻ lies too close to its triplet to be sure of its spin.", "ωB97M-V": 4.9, "PBE0-D3(BJ)": 4.71, "r²SCAN-D4": 4.89, "B2GP-PLYP-D3(BJ)": 5.47}], "agreement": {"margin": 0.05, "all methods": {"on_each_member's_sign": {"agree": 10, "disagree": 0}, "on_each_pair's_order": {"agree": 39, "disagree": 2, "too_close_to_tell": 4}}, "PBE0-D3(BJ) against ωB97M-V": {"on_each_member's_sign": {"agree": 10, "disagree": 0}, "on_each_pair's_order": {"agree": 40, "disagree": 1, "too_close_to_tell": 4}, "mean_difference": -0.032, "mean_absolute_difference_as_percent_of_the_mean_size": 1.7, "mean_absolute_difference_in_changes_between_members_as_percent_of_their_mean_size": 6.7}, "r²SCAN-D4 against ωB97M-V": {"on_each_member's_sign": {"agree": 10, "disagree": 0}, "on_each_pair's_order": {"agree": 40, "disagree": 1, "too_close_to_tell": 4}, "mean_difference": 0.132, "mean_absolute_difference_as_percent_of_the_mean_size": 3.8, "mean_absolute_difference_in_changes_between_members_as_percent_of_their_mean_size": 8.6}, "B2GP-PLYP-D3(BJ) against ωB97M-V": {"on_each_member's_sign": {"agree": 10, "disagree": 0}, "on_each_pair's_order": {"agree": 40, "disagree": 0, "too_close_to_tell": 5}, "mean_difference": 0.494, "mean_absolute_difference_as_percent_of_the_mean_size": 13.8, "mean_absolute_difference_in_changes_between_members_as_percent_of_their_mean_size": 8.1}}}]}